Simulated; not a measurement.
{"formula": "LaCo5Zn7", "space_group": "Imm2", "property": "electric field gradients and quadrupole couplings", "method": {"name": "r²SCAN", "program": "dft", "known_error": "In our tests on 74 crystals, none a known magnet or with a U, 83 quadrupole couplings lay typically 10% from the measured ones, but small ones can be far off, and in four salts with nearly degenerate d orbitals Fe's Mössbauer splittings were mostly 1.6 to 3 times too large."}, "notes": ["The gradients are for atoms at rest. Vzz is the tensor's principal value of largest size. A coupling is the size of eQVzz/h, for the isotope's tabulated quadrupole moment Q (Stone, IAEA, INDC(NDS)-0833, 2021). A site's number counts its element's sites in the structure's order.", "The gradients are those of the magnetic state, whose order, uneven filling of the orbitals or slight distortion can give a site a gradient or an asymmetry that the structure's symmetry forbids. Where it makes a site's atoms differ, the largest is given. An NQR line leaves out the hyperfine field of that order, which would split it.", "The remaining notes are on the crystal's structure and ground state.", "r²SCAN puts the magnetic metals Cr, Fe and Co too low in energy beside many of their compounds, so one that has been made can seem unstable, most of all where that element is among its competing phases.", "r²SCAN can give a metal moments that are too large, or that the real one lacks, and can choose the wrong order."], "caution": "Some of these results are doubtful; see the notes after them.", "structure": {"cell": {"a": 4.87, "b": 8.678, "c": 8.778}, "sites": [["La", "2a", 0, 0, 0], ["Co", "2b", 0, 0.5, 0.2672], ["Co", "8e", 0.2493, 0.2448, 0.7642], ["Zn", "2a", 0, 0, 0.3488], ["Zn", "2a", 0, 0, 0.6599], ["Zn", "2b", 0, 0.5, 0.7427], ["Zn", "4d", 0, 0.2728, 0.512], ["Zn", "4d", 0, 0.35, 0.0143]], "relaxed_in": "r²SCAN", "starting_structure": "a calculated one from the Alexandria database"}, "values": {"sites": {"La": {"Vzz_1e21_V_per_m2": 9.6, "asymmetry": 0.38, "isotope": "139La", "quadrupole_coupling_size_MHz": 47.8, "highest_NQR_line_MHz": 10.1}, "Co1": {"Vzz_1e21_V_per_m2": -1.31, "asymmetry": 0.64, "Vzz_axis": "along b", "isotope": "59Co", "quadrupole_coupling_size_MHz": 13.3, "highest_NQR_line_MHz": 2.73}, "Co2": {"Vzz_1e21_V_per_m2": -2.17, "asymmetry": 0.67, "Vzz_axis": "at 49° to its shortest bond (to Co)", "isotope": "59Co", "quadrupole_coupling_size_MHz": 22.0, "highest_NQR_line_MHz": 4.5}, "Zn1": {"Vzz_1e21_V_per_m2": -5.28, "asymmetry": 0.72, "isotope": "67Zn", "quadrupole_coupling_size_MHz": 15.6, "highest_NQR_line_MHz": 4.31}, "Zn2": {"Vzz_1e21_V_per_m2": 4.92, "asymmetry": 0.9, "isotope": "67Zn", "quadrupole_coupling_size_MHz": 14.5, "highest_NQR_line_MHz": 3.9}, "Zn3": {"Vzz_1e21_V_per_m2": -5.93, "asymmetry": 0.79, "isotope": "67Zn", "quadrupole_coupling_size_MHz": 17.5, "highest_NQR_line_MHz": 4.79}, "Zn4": {"Vzz_1e21_V_per_m2": -7.73, "asymmetry": 0.39, "isotope": "67Zn", "quadrupole_coupling_size_MHz": 22.8, "highest_NQR_line_MHz": 6.65}, "Zn5": {"Vzz_1e21_V_per_m2": -6.92, "asymmetry": 0.07, "isotope": "67Zn", "quadrupole_coupling_size_MHz": 20.4, "highest_NQR_line_MHz": 6.12}}}, "ground_state": {"method": "r²SCAN", "program": "dft", "energy_above_hull_meV_per_atom": 71, "magnetic_order": "ferromagnetic", "kind_of_order_is_decided_in_this_method": false}, "notes_on_the_results": {"notes": ["By Löwdin's projections, Co1's d orbitals hold 7.81 electrons, and dxy + dx²−y² − (dxz + dyz)/2 − dz² is +0.16, with z along the axis of Vzz; Co2's d orbitals hold 7.91 electrons, and dxy + dx²−y² − (dxz + dyz)/2 − dz² is −0.08, with z along the axis of Vzz. These counts move charge from anions to cations, so they compare only between sites with like neighbours, and to about 0.03 electron. A positive imbalance makes Vzz more positive, but uneven p orbitals, which aren't counted, often outweigh it.", "At La, Zn1, Zn2, Zn3, Zn4 and Zn5, a coarser mesh of k-points may change the gradient by up to a quarter, or by 0.04 × 10²¹ V/m² where it is small.", "Where the asymmetry is near 1, Vzz's sign and axis say little.", "The remaining notes are on the crystal's structure and ground state.", "The magnetic order is undecided, since the lowest states are too close to rank with confidence."]}, "run_times": {"this_property": ["r²SCAN single point with electric field gradients, 2 runs (13 atoms, spin-polarised): 72 s (500 k-points) and 3.2 min (1,215 k-points) on 16 vCPUs (AMD EPYC).", "r²SCAN single point (13 atoms, 600 k-points, spin-polarised): 2.1 min on 16 vCPUs (AMD EPYC).", "Together these used 1.7 vCPU-hours."]}}